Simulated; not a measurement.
{"material": "amorphous SiO₂/largely crystalline HfO₂ with an oxide layer of 50% Al and 50% Ga", "family": "dipole layers between amorphous silica and largely crystalline hafnia", "design": {"dopant": "Ga", "codopant": "Al", "share": 50}, "added_cations_1e14_per_cm2": {"Al": 3.63, "Ga": 3.63}, "method": "Learned potentials made this structure. NEP89 quenched the two films, and PET-MAD relaxed them, and then, with every mass set to 25 u, melted the middle of the stack at 5000 K, held it at 3200 K for 4.5 ps, cooled it to 1400 K in 9 ps and then to 100 K, and relaxed it. r²SCAN at 500 eV (PAW, Γ point, dipole correction) then relaxed it for up to 12 steps, towards 0.12 eV/Å. Atoms tagged 0 stayed where the potentials put them, and those tagged 2 moved as one body. The undoped stacks' and crystalline oxides' values were calculated beforehand in the DFT code, with the same PAW files. A threshold shift is the vacuum step of a blank, which is the same stack with a layer of HfO₂, less this stack's.", "check_against_measurements": "This method missed its check: for six elements, differences between mean shifts were 0.32 V off, where 0.25 was allowed and predicting no change gives 0.44. That supports a large change's direction, and not its size. The other quantities are unchecked. Measured with Al alone, in other stacks: +40 mV for each 10¹⁴/cm² (Suarez-Segovia et al., IEEE Electron Device Letters), and +0.12 V for 0.56 nm of its oxide (Zheng et al., IEEE Transactions on Electron Devices, 2022). No measured shift was compared for Ga.", "limits": "There is no silicon channel, gate metal or fixed charge, and the layer was put at the interface by hand. The potentials have no explicit long-range electrostatics. PET-MAD's energies favour large dipoles more than r²SCAN's do, so it probably exaggerates differences between layers. The slab's free faces can set its gap. The melt's height is fixed by an assumed volume for each oxide, which the added thickness mostly repeats.", "note": "This is one small glass. Its step scatters from glass to glass by 0.6 to 1.2 V, depending on the layer, so only the mean of many is a prediction. A state's shares are as the DFT code divides it among the atoms, and another division would give other shares.", "zero_of_the_shifts": "The blank only adds HfO₂ to HfO₂, which should shift nothing, yet its vacuum step lies 0.26 ± 0.05 V from that of the stack with no layer, for an unknown cause. So the zero of these shifts is unsure by about that much, and those from the blank were mostly more negative than the measured ones.", "threshold_shift_of_all_cells_V": {"mean": 0.173, "standard_error": 0.076, "cells": 128, "mean_from_the_stack_with_no_layer": 0.437}, "r2SCAN": {"vacuum_step_hafnia_less_silica_eV": -2.663, "slab_gap_eV": 3.514, "highest_filled_state_shares": {"Si": 0.02, "O": 0.95, "Hf": 0.0, "Al": 0.01, "Ga": 0.01}, "lowest_empty_state_shares": {"Si": 0.0, "O": 0.41, "Hf": 0.55, "Al": 0.0, "Ga": 0.03}, "threshold_shift_V": 0.75, "largest_force_left_eV_per_angstrom": 0.083, "dopants": {"Al": {"effective_coordination_number": 4.06, "oxygen_bond_angstrom": 1.769, "share_of_its_oxygens_on_Si": 0.65, "share_of_its_oxygens_on_Hf": 0.47}, "Ga": {"effective_coordination_number": 3.72, "oxygen_bond_angstrom": 1.858, "share_of_its_oxygens_on_Si": 0.54, "share_of_its_oxygens_on_Hf": 0.46}}, "Si_O_Si_bridges": 38, "oxygens_on_one_Si": 21, "O_O_bonds": 0}, "structure_from_the_learned_potentials": {"cell_angstrom": [10.5, 10.5, 29.0], "elements": "Si Si O O O O Si Si O Si Si Si O O Si O O O O O Si Si Si O Si Si O O Si Si O Si O O O O O Si Si O O O O O O O O O O O Si O Si O O O Si O O O Si O O O O O O O O Si Si O O O O O O O O Hf Hf O Hf Hf O O Hf O O Hf Hf O O O Hf O O O O O O O Hf O O Hf Hf Hf Hf O O Hf Hf O O O Hf Hf O O O O O O Hf O O Hf Hf O O O O Hf O O Hf O O O Hf O Hf O Al O Al O Ga Al O O O O O O Ga Ga O Al O O O Ga", "tags": "01010001011101111101010101100000111011110001101110110101101000011001101012222211222222211221121212121111111222211221222111212212121221111122111111111111111111111111", "positions_angstrom": [[0.085, 1.847, 6.464], [1.1, 8.234, 9.504], [5.733, 1.923, 9.127], [5.067, 0.846, 18.287], [9.48, 2.924, 5.833], [9.494, 8.159, 6.404], [8.336, 3.964, 6.46], [0.307, 9.706, 11.935], [6.788, 7.422, 6.175], [2.74, 1.091, 15.985], [6.724, 1.819, 10.388], [10.196, 0.169, 16.268], [6.843, 3.628, 5.886], [4.675, 7.788, 9.919], [5.006, 9.812, 15.55], [7.781, 3.701, 14.505], [7.686, 9.488, 13.009], [0.866, 0.438, 12.793], [8.656, 5.58, 6.356], [3.181, 7.074, 12.046], [0.212, 9.227, 6.756], [9.857, 4.733, 11.112], [4.4, 2.756, 8.732], [6.056, 2.914, 11.42], [8.275, 7.118, 6.836], [8.727, 7.169, 9.934], [1.394, 9.16, 10.823], [4.267, 8.167, 5.393], [3.259, 9.254, 6.143], [3.869, 7.798, 8.512], [1.657, 8.867, 6.032], [5.261, 3.991, 6.146], [4.98, 9.067, 17.016], [5.814, 7.405, 12.288], [9.19, 3.695, 12.218], [4.216, 2.88, 5.521], [9.05, 1.248, 15.837], [4.639, 3.824, 11.382], [4.633, 6.914, 11.332], [3.752, 3.25, 10.108], [1.594, 2.156, 5.915], [10.28, 0.24, 6.268], [2.362, 7.375, 8.94], [6.222, 0.317, 15.39], [3.549, 10.386, 15.229], [8.092, 7.309, 8.457], [8.277, 1.966, 9.891], [3.752, 3.748, 12.697], [4.969, 5.358, 10.978], [3.715, 9.208, 7.714], [6.587, 4.068, 15.576], [7.924, 8.325, 10.693], [5.203, 6.975, 6.072], [6.597, 2.823, 16.613], [8.313, 3.641, 8.041], [9.467, 10.261, 11.226], [7.936, 9.754, 11.453], [0.012, 2.103, 8.066], [10.351, 7.295, 9.872], [4.516, 6.73, 7.512], [3.172, 1.799, 6.192], [5.078, 5.465, 5.447], [3.427, 1.845, 7.803], [8.624, 5.739, 10.681], [10.19, 3.761, 9.872], [3.462, 0.288, 5.636], [4.916, 3.97, 7.759], [9.999, 9.162, 15.822], [6.798, 0.299, 10.96], [9.313, 2.744, 8.934], [9.116, 4.158, 13.746], [0.502, 9.185, 8.374], [0.398, 2.268, 19.651], [4.332, 4.212, 21.794], [1.856, 2.456, 23.552], [4.665, 5.961, 23.606], [9.915, 2.454, 23.606], [1.856, 5.959, 23.553], [5.646, 7.046, 18.432], [9.158, 5.935, 17.958], [3.222, 9.458, 22.079], [7.105, 9.46, 23.55], [5.81, 7.707, 23.18], [0.558, 4.204, 23.182], [4.332, 0.709, 21.795], [1.804, 7.709, 21.593], [0.557, 7.705, 23.18], [7.791, 0.926, 17.939], [1.07, 0.819, 15.615], [0.561, 0.704, 23.182], [8.473, 9.457, 22.079], [0.372, 3.596, 17.514], [5.344, 4.48, 18.485], [9.585, 0.706, 21.794], [4.311, 2.707, 18.375], [7.055, 7.705, 21.593], [2.612, 0.311, 17.646], [1.856, 9.456, 23.552], [2.841, 4.292, 18.043], [7.106, 5.96, 23.553], [7.712, 7.582, 14.849], [2.333, 7.212, 17.582], [6.986, 4.062, 19.558], [3.645, 2.321, 16.532], [2.992, 9.384, 19.76], [1.545, 7.617, 19.457], [1.464, 4.02, 19.407], [3.221, 5.961, 22.079], [5.807, 0.707, 23.181], [4.664, 9.457, 23.606], [7.102, 2.456, 23.551], [3.992, 5.98, 18.184], [9.79, 7.507, 14.67], [9.915, 5.955, 23.604], [1.805, 4.208, 21.596], [5.164, 4.177, 14.91], [8.472, 2.454, 22.08], [8.472, 5.956, 22.079], [4.662, 2.461, 23.607], [1.461, 7.206, 14.439], [2.92, 2.452, 19.855], [2.371, 4.799, 15.26], [9.582, 4.203, 21.795], [8.266, 2.407, 19.98], [3.222, 2.46, 22.079], [7.054, 0.707, 21.595], [0.301, 5.934, 19.211], [5.807, 4.209, 23.182], [9.399, 2.253, 18.275], [7.052, 4.209, 21.596], [7.985, 5.985, 19.877], [1.805, 0.71, 21.594], [9.583, 7.706, 21.792], [7.084, 7.955, 19.54], [0.023, 8.296, 12.796], [2.975, 6.077, 19.972], [6.686, 0.658, 19.57], [5.767, 2.497, 19.912], [4.333, 7.709, 21.792], [9.915, 9.455, 23.606], [1.434, 0.398, 19.354], [8.433, 4.094, 18.119], [6.28, 7.303, 16.369], [8.155, 9.568, 19.997], [3.59, 3.653, 14.43], [2.595, 2.161, 14.486], [4.233, 9.816, 18.475], [5.367, 8.475, 14.703], [0.919, 1.795, 13.918], [7.311, 1.273, 16.267], [0.67, 5.43, 11.75], [4.386, 6.455, 16.201], [10.448, 0.52, 17.845], [10.44, 3.357, 14.472], [0.448, 9.201, 19.544], [10.259, 6.049, 16.266], [2.638, 6.654, 15.68], [1.487, 6.84, 12.55], [8.04, 7.591, 17.702], [6.657, 8.213, 13.513], [5.634, 9.377, 19.612], [9.404, 5.723, 13.846], [7.024, 5.446, 16.346], [0.704, 4.407, 15.895]]}, "structure_after_r2SCAN": {"cell_angstrom": [10.5, 10.5, 29.0], "elements": "Si Si O O O O Si Si O Si Si Si O O Si O O O O O Si Si Si O Si Si O O Si Si O Si O O O O O Si Si O O O O O O O O O O O Si O Si O O O Si O O O Si O O O O O O O O Si Si O O O O O O O O Hf Hf O Hf Hf O O Hf O O Hf Hf O O O Hf O O O O O O O Hf O O Hf Hf Hf Hf O O Hf Hf O O O Hf Hf O O O O O O Hf O O Hf Hf O O O O Hf O O Hf O O O Hf O Hf O Al O Al O Ga Al O O O O O O Ga Ga O Al O O O Ga", "tags": "01010001011101111101010101100000111011110001101110110101101000011001101012222211222222211221121212121111111222211221222111212212121221111122111111111111111111111111", "positions_angstrom": [[0.085, 1.847, 6.464], [1.076, 8.19, 9.482], [5.733, 1.923, 9.127], [5.234, 0.47, 18.451], [9.48, 2.924, 5.833], [9.494, 8.159, 6.404], [8.336, 3.964, 6.46], [0.347, 9.549, 12.048], [6.788, 7.422, 6.175], [2.944, 0.752, 16.102], [6.733, 1.795, 10.388], [10.422, -0.146, 16.393], [6.843, 3.628, 5.886], [4.691, 7.763, 9.92], [5.165, 9.428, 15.68], [7.964, 3.364, 14.484], [7.629, 9.399, 13.075], [1.061, 0.174, 12.934], [8.656, 5.58, 6.356], [3.268, 7.059, 12.082], [0.212, 9.227, 6.756], [9.901, 4.714, 11.116], [4.4, 2.756, 8.732], [6.052, 2.873, 11.435], [8.275, 7.118, 6.836], [8.738, 7.132, 9.928], [1.343, 9.032, 10.86], [4.267, 8.167, 5.393], [3.259, 9.254, 6.143], [3.869, 7.798, 8.512], [1.657, 8.867, 6.032], [5.261, 3.991, 6.146], [5.103, 8.674, 17.134], [5.899, 7.32, 12.273], [9.335, 3.603, 12.21], [4.216, 2.88, 5.521], [9.266, 0.927, 15.979], [4.644, 3.781, 11.383], [4.693, 6.877, 11.321], [3.746, 3.223, 10.119], [1.594, 2.156, 5.915], [10.28, 0.24, 6.268], [2.362, 7.375, 8.94], [6.43, -0.123, 15.585], [3.741, 10.061, 15.328], [8.092, 7.309, 8.457], [8.288, 1.96, 9.899], [3.76, 3.694, 12.715], [4.98, 5.31, 10.981], [3.715, 9.208, 7.714], [6.765, 3.68, 15.561], [8.018, 8.329, 10.713], [5.203, 6.975, 6.072], [6.834, 2.467, 16.624], [8.313, 3.641, 8.041], [9.502, 10.232, 11.476], [7.951, 9.72, 11.542], [0.012, 2.103, 8.066], [10.356, 7.198, 9.788], [4.516, 6.73, 7.512], [3.172, 1.799, 6.192], [5.078, 5.465, 5.447], [3.427, 1.845, 7.803], [8.644, 5.73, 10.757], [10.198, 3.787, 9.84], [3.462, 0.288, 5.636], [4.916, 3.97, 7.759], [10.221, 8.846, 15.975], [6.853, 0.288, 11.003], [9.313, 2.744, 8.934], [9.301, 3.889, 13.773], [0.502, 9.185, 8.374], [0.572, 1.928, 19.75], [4.499, 3.832, 21.921], [2.022, 2.077, 23.679], [4.832, 5.582, 23.733], [10.081, 2.074, 23.734], [2.023, 5.579, 23.68], [5.838, 6.644, 18.523], [9.377, 5.565, 18.089], [3.389, 9.079, 22.206], [7.271, 9.08, 23.678], [5.976, 7.328, 23.308], [0.725, 3.824, 23.309], [4.499, 0.33, 21.922], [1.971, 7.329, 21.72], [0.724, 7.325, 23.308], [7.968, 0.585, 18.063], [1.283, 0.541, 15.742], [0.727, 0.325, 23.309], [8.64, 9.078, 22.206], [0.519, 3.303, 17.605], [5.54, 4.096, 18.588], [9.751, 0.326, 21.921], [4.478, 2.334, 18.554], [7.222, 7.325, 21.721], [2.795, -0.119, 17.771], [2.022, 9.077, 23.679], [3.02, 3.916, 18.215], [7.273, 5.58, 23.68], [7.884, 7.348, 14.863], [2.508, 6.855, 17.69], [7.168, 3.693, 19.677], [3.796, 1.945, 16.742], [3.182, 9.019, 19.91], [1.756, 7.256, 19.572], [1.626, 3.666, 19.538], [3.388, 5.581, 22.206], [5.974, 0.328, 23.308], [4.831, 9.078, 23.733], [7.269, 2.077, 23.678], [4.185, 5.6, 18.258], [9.965, 7.237, 14.761], [10.082, 5.576, 23.731], [1.971, 3.828, 21.723], [5.326, 3.749, 14.918], [8.638, 2.075, 22.207], [8.639, 5.576, 22.206], [4.829, 2.081, 23.734], [1.631, 6.949, 14.515], [3.083, 2.06, 20.014], [2.524, 4.508, 15.377], [9.749, 3.824, 21.922], [8.464, 2.06, 20.098], [3.389, 2.08, 22.206], [7.221, 0.327, 21.722], [0.499, 5.567, 19.367], [5.974, 3.829, 23.31], [9.576, 1.921, 18.37], [7.219, 3.83, 21.723], [8.175, 5.606, 20.018], [1.972, 0.33, 21.721], [9.75, 7.327, 21.919], [7.258, 7.562, 19.644], [0.096, 8.127, 12.92], [3.198, 5.746, 20.085], [6.866, 0.266, 19.688], [5.965, 2.122, 20.051], [4.5, 7.33, 21.92], [10.081, 9.076, 23.733], [1.616, 0.035, 19.472], [8.58, 3.756, 18.209], [6.476, 6.928, 16.421], [8.326, 9.177, 20.12], [3.716, 3.432, 14.422], [2.835, 1.881, 14.59], [4.389, 9.443, 18.586], [5.504, 8.099, 14.812], [1.15, 1.534, 14.027], [7.517, 0.901, 16.375], [0.717, 5.414, 11.744], [4.546, 6.09, 16.288], [10.654, 0.191, 17.972], [10.623, 3.065, 14.506], [0.644, 8.833, 19.678], [10.456, 5.758, 16.406], [2.785, 6.364, 15.778], [1.608, 6.734, 12.585], [8.223, 7.189, 17.804], [6.769, 8.004, 13.559], [5.814, 8.981, 19.706], [9.613, 5.43, 14.023], [7.161, 5.089, 16.303], [0.842, 4.114, 15.969]]}, "run_times": ["melt and quench of 2 cells with the learned potential PET-MAD, 64 runs (164 atoms): 2,013 to 5,082 s each on 4 vCPUs (AMD EPYC, Intel Xeon).", "r²SCAN relaxation, 128 runs (164 atoms): 107 to 628 s each on 16 vCPUs (AMD EPYC, Intel Xeon).", "HSE06 single point, 4 runs (164 atoms): 346 to 918 s each on 16 vCPUs (AMD EPYC, Intel Xeon)."]}